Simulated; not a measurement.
{"formula": "K2VBr2Cl4", "space_group": "I4/m", "property": "relaxed structure and formation energy", "method": {"name": "r²SCAN+U+rVV10 (U = 1 eV on V)", "program": "dft", "known_error": "On oxides and halides with a U in our tests, it missed measured formation enthalpies by 0.03 eV per atom and volumes by 2% on average. Its competing phases and elements may have used any of our builds. Put on one zero, their energies agreed within 0.13 meV per atom in nine of ten, but about one magnetic run in fifty ended in another state."}, "notes": ["A learned potential took the relaxation's first steps, and DFT finished it. No distortion of lower symmetry was looked for, except any that an order of spins or orbitals brings, so the crystal may be unstable against one.", "The hull is built from a list of measured and predicted phases of these elements, in the same method. Most of those were relaxed by a learned potential and then loosely by DFT, which in a few left the potential's cell as it was.", "The energies of the metals with a U, and of O₂, F₂ and Cl₂, each have a shift that is fitted to measured formation enthalpies.", "The formation energy is relative to bcc K, V's fitted energy, solid Br₂ and Cl₂'s fitted energy.", "Our list of phases has no other structure of this formula, so none was compared.", "In our tests on five chlorides and bromides, the gap in r²SCAN with a U was up to 1.5 eV too narrow.", "r²SCAN+U+rVV10 can choose the wrong magnetic order, or give one to a crystal that really has none.", "A U can give moments to a compound with one d electron that really has none, as it does the metal SrVO₃, and VO₂, whose ions really pair.", "With a U, an order of the d orbitals can distort a crystal far more than it really does."], "caution": "Some of these results are doubtful; see the notes after them.", "values": {"formation_energy_eV_per_atom": -1.623, "energy_above_hull_meV_per_atom": 12, "band_gap_eV": 0.94, "gap_is_direct": true, "least_direct_gap_eV": 0.94, "density_g_per_cm3": 3.0, "volume_Å3_per_atom": 26.52, "magnetic_order": "ferromagnetic", "kind_of_order_is_decided_in_this_method": false, "net_moment_μB_per_formula_unit": 1.0, "dimensions_of_bonding": 3, "is_polar": false, "nearest_neighbours_Å": {"V–Cl": 2.3, "V–Br": 2.52, "K–Cl": 3.26}, "neighbours": {"K": "8 Cl (4 at 3.26 and 4 at 3.85 Å) and 4 Br at 3.39 Å [distorted KCl₈Br₄ cuboctahedron]", "V": "4 Cl at 2.30 Å and 2 Br at 2.52 Å [VCl₄Br₂ octahedron]", "Br": "1 V at 2.52 Å and 4 K at 3.39 Å", "Cl": "1 V at 2.30 Å and 4 K (2 at 3.26 and 2 at 3.85 Å)"}, "lowest_mixture_of_other_formulas": [{"formula": "K3VCl6", "space_group": "P2_1/c", "share_of_atoms": 0.494, "formation_energy_eV_per_atom": -1.991, "structure_is_by_analogy": true}, {"formula": "KBr3", "space_group": "Pnma", "share_of_atoms": 0.222, "formation_energy_eV_per_atom": -1.036, "structure_is_by_analogy": true}, {"formula": "VCl3", "space_group": "P-1", "share_of_atoms": 0.198, "formation_energy_eV_per_atom": -1.498, "structure_is_from": "the Materials Project"}, {"formula": "K3V2Br9", "space_group": "P6_3/m", "share_of_atoms": 0.086, "formation_energy_eV_per_atom": -1.456, "structure_is_by_analogy": true}], "energy_above_that_mixture_meV_per_atom": 12}, "structure": {"cell": {"a": 6.772, "c": 10.409}, "sites": [["K", "4d", 0, 0.5, 0.25], ["V", "2a", 0, 0, 0], ["Br", "4e", 0, 0, 0.2422], ["Cl", "8h", 0.1903, 0.2813, 0]], "relaxed_in": "r²SCAN+U+rVV10 (U = 1 eV on V)", "before_relaxation": {"source": "a calculated one, made by putting other elements into a structure from the Materials Project or the Crystallography Open Database and relaxing it with the learned potential PET-OMat", "space_group": "Fmmm", "cell": {"a": 9.916, "b": 10.269, "c": 10.308}, "sites": [["K", "8f", 0.25, 0.25, 0.25], ["V", "4a", 0, 0, 0], ["Br", "8i", 0, 0, 0.2445], ["Cl", "8g", 0.2315, 0, 0], ["Cl", "8h", 0, 0.2269, 0]]}}, "notes_on_the_results": {"notes": ["The lowest orders that were compared lie within 1 meV per magnetic atom of each other, so in this method the crystal would order only below about 10 K, if at all, unless other pairs of spins couple more strongly.", "The crystal's relaxation moved far from the starting structure.", "The crystal's relaxation began in space group Fmmm with 9 atoms in the primitive cell, and didn't keep that symmetry.", "The magnetic order is undecided, since the lowest states are too close to rank with confidence.", "The gap depends on the order: in r²SCAN+U+rVV10 and on the same k-points, another state, with opposed spins and no net moment, has a gap that is 0.22 eV wider.", "Occupations of the d shells' natural orbitals, out of 1 for each spin, with U = 1 eV on V: V, majority 0.99, 0.43, 0.42, 0.20 × 2 and minority 0.36, 0.35, 0.16, 0.15, 0.10.", "The electrons with a U may settle in several states, and this is the lowest that a search found in this cell. The orbitals with a U have less symmetry than the starting structure, and the atoms were free to follow.", "The band gap is direct, at the zone-boundary point k = (0, 0, 1). Both edges of the gap belong to the majority spin. Here k is in the reciprocal axes of the conventional cell."]}, "run_times": {"relaxation_and_ground_state": ["r²SCAN+U+rVV10 single point, 10 runs (9 atoms): from 8 s (3×3×3 k-mesh, spin-polarised, light settings) to 25 s (4×4×4 k-mesh, spin-polarised) on 4 vCPUs, summing to 2.4 min.", "r²SCAN+U+rVV10 single point, 8 runs (spin-polarised): from 8 s (18 atoms, 30 k-points, light settings) to 20 s (18 atoms, 90 k-points) on 16 vCPUs (AMD EPYC), summing to 89 s.", "r²SCAN+U+rVV10 search for the lowest filling of the orbitals, 3 runs (9 atoms, spin-polarised, light settings): from 20 s to 2.1 min (both of those: 12 k-points) on 4 vCPUs (AMD EPYC), summing to 4.2 min.", "r²SCAN+U+rVV10 relaxation, 5 runs (9 atoms, spin-polarised): from 12 s (180 k-points, 2 steps) to 24 s (4×4×4 k-mesh, 7 steps) on 16 vCPUs (AMD EPYC), summing to 86 s.", "r²SCAN+U+rVV10 single point with band energies, 2 runs (9 atoms, 180 k-points, spin-polarised): 6 s (bands at 5 k-points) and 17 s (bands at 158 k-points) on 16 vCPUs (AMD EPYC).", "Together these used 79 vCPU-minutes."]}}